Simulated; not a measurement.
{"property": "binding of a point defect to a dislocation", "host": "ZnS", "host_structure": "zinc-blende", "dislocation": "30° Shockley partial", "burgers_vector": "1/6⟨112⟩, 2.20 Å long", "line": "⟨110⟩", "glide_plane": "{111}", "core": "Zn core", "form": "glide set, unreconstructed", "defect": "Al in place of Zn", "series": ["Substitutes for Zn, and its vacancy, at the 30° Shockley partial (Zn core) in ZnS, by defect", "Al in place of Zn at the dislocations of ZnS, by dislocation"], "definition": "The defect's energy in the perfect crystal less that at its best place found at the core, each over the same cell without it, so that a positive value means attraction. The defect is defined by the atoms added and removed, and may take any shape. The main value has the Fermi level at the middle of each method's own gap, and on each side the charge that HSE06 makes stable there, among those found. The cores' own bands keep their filling.", "cell": "A periodic cell of 576 atoms, 15.2 Å long along the line, has two straight dislocations of opposite sign, joined by a ribbon of intrinsic stacking fault. Each lies 18 Å from the nearest other, and the cell was strained to cancel its mean stress, except along the line. The two cores are chemically unlike, and can carry opposite charges, which shifts each one's electrostatic potential. One dislocation takes the defect.", "method": "Plane-wave PAW DFT in our DFT code, at 0 K, with no vibrations or spin–orbit coupling. Every run has a cutoff of 330 eV (the middle of its fade, and below the program's default for many elements) and Gaussian smearing of 0.01 eV. r²SCAN relaxed the structures, at its own lattice. The values in HSE06 and a dielectric-dependent r²SCAN hybrid (18.4% exact exchange, which is 1/ε∞ in r²SCAN) are single points on those. Each supercell's energy follows our DFT code's search for lower electronic states, magnetic ones included. The reference is a perfect supercell of 576 atoms with the same length along the line. Forces are under 0.02 eV/Å, at the k-point (¼, ¼, ¼). Charged cells have Kumagai and Oba's correction, with r²SCAN's static permittivity (a mean of 8.5), and the two cells are aligned by the potential at the atoms farthest from the cores. A charge counts only where our own test finds its carriers bound to the defect, and not spread through the cell or along a core. A carrier that only a hybrid's own relaxation would trap is missed.", "search": "At the core the learned potential PET-MAD made 56 relaxations, from unlike sites and from random leaps. At each charge of the main search another learned potential relaxed 34 starts. DFT relaxed 30 structures: the lowest of those and some sites picked for their strain or bonding, and at other charges its own lowest and some with a bond opened, and some for their likeness to the crystal's best. The perfect crystal was searched likewise, with 10 in DFT.", "known_errors": "This kind of calculation missed its small check against measurements. In Si, r²SCAN binds neutral O 44% and neutral B 90% more strongly than measured, and neutral Au 53% more weakly, though measurements average over sites. A weaker check of sites, mostly against images of nitride alloys, passed with 9 of 10: in eight cases in GaN, AlN and diamond (four from one experiment) r²SCAN puts the solute on the observed side of the core, as its size alone would, and in GaN it picks the dislocation that gathers more Al, but not the one that gathers more Mg. Binding energies in other hosts, and the charge levels, are unchecked. In 15 repeats, a cell with 1.8 times the atoms changed r²SCAN's binding by 0.025 eV (3%) on average, and by up to 0.08 eV (20%) for a charged dopant in GaAs. In 5, a longer line changed it by 0.016 eV (1%) on average. In 29 random cases, two searches from different seeds, one twice as wide and neither with exchanges of atoms, gave main values within 0.05 eV in 25. For a vacancy and an interstitial in SiC they differed by 0.6 and 0.7 eV (19 and 66%). In 6 cases the energy at some charge differed by over 0.1 eV, so the other charges and the levels are less sure. On 67 bindings in 14 semiconductors, r²SCAN in VASP differed by 0.024 eV (2%) on average, and at most by 0.18 eV (43%), for Cu in InP. That leaves out five in which VASP ended in another spin state, and those in which it gave no value. In 58 tests of r²SCAN, PBEsol and RPBE on small cells, these settings gave forces within 0.5% of those at 600 eV with the default cores.", "doubts": ["A charged defect's binding here includes the electrostatic potential of a charged line, which depends on the distance to the other core, and in a real crystal on its screening.", "Some of these results are doubtful; see the notes after them."], "charge": {"at_the_core": 1, "in_the_perfect_crystal": 1}, "binding_energy_eV": {"r²SCAN": -0.26, "HSE06": -0.28, "dielectric-dependent r²SCAN hybrid": -0.28}, "agreement": "All find repulsion. They span 0.02 eV, or 7% of their mean size.", "by_charge": {"+1": {"r²SCAN at the core": "4 S at 2.25–2.29 Å, 0.0 μB", "r²SCAN in the perfect crystal": "4 S at 2.28 Å, 0.0 μB", "binding_eV": {"r²SCAN": -0.26, "HSE06": -0.28}}, "0": {"r²SCAN at the core": "4 S at 2.25–2.28 Å, 1.0 μB", "r²SCAN in the perfect crystal": "leaves electrons in a band"}, "−1": {"r²SCAN at the core": "3 S + 1 Zn at 2.29–2.40 Å, 0.0 μB", "r²SCAN in the perfect crystal": "4 S + 1 Zn at 2.33–2.65 Å, 0.0 μB, and metastable, as freeing carriers to a band gains 0.85 eV"}, "−2": {"r²SCAN at the core": "3 S + 1 Zn at 2.29–2.40 Å, 1.0 μB, but not stable while the clean core is neutral, so the core itself may hold these carriers", "r²SCAN in the perfect crystal": "not calculated"}, "−3": {"r²SCAN at the core": "3 S + 1 Zn at 2.29–2.40 Å, 0.0 μB, but not stable while the clean core is neutral, so the core itself may hold these carriers", "r²SCAN in the perfect crystal": "leaves electrons in a band"}}, "charge_levels": {"about": "Transitions between the charges that count, in eV above the perfect crystal's valence edge, so with no shallow, hydrogen-like ones. HSE06 has only the charges that r²SCAN makes stable, or nearly so, in or near its gap, at the core or in the crystal. The core's are given only within the window in which the clean core stays neutral, as judged by the clean array's bands and by opening or forming a bond to trap two carriers, with like trials of one.", "r²SCAN": {"crystal's_gap": 2.71, "in_the_perfect_crystal": "none found", "window": [0.99, 1.88], "at_the_core": {"+1/−1": 1.44}, "binding_eV_with_the_Fermi_level_at_the_window's_ends": [-0.26, 0.62]}, "HSE06": {"crystal's_gap": 3.38, "in_the_perfect_crystal": "none found", "window": [1.05, 2.42], "at_the_core": {"+1/−1": 1.93}, "binding_eV_with_the_Fermi_level_at_the_window's_ends": [-0.28, 0.71]}}, "by_place": {"about": "r²SCAN's binding at each unlike place that it relaxed, with the charge +1 there and in the perfect crystal.", "columns": ["x from the core's middle (Å)", "y", "the clean site's volume (% over the crystal's)", "nearest atoms", "binding (eV)"], "rows": [[-9.3, -9.4, 0.0, "4 S at 2.27–2.28 Å", 0.0, "between the dislocations"], [-4.3, 3.0, -1.2, "4 S at 2.25–2.29 Å", -0.26], [2.2, 3.1, -2.2, "4 S at 2.25–2.29 Å", -0.36], [-1.1, 3.1, -2.2, "4 S at 2.24–2.30 Å", -0.43], [-1.6, -3.2, 3.3, "4 S at 2.26–2.31 Å", -0.5], [3.2, -0.1, -0.9, "4 S at 2.24–2.32 Å", -0.58], [0.0, 0.2, 14.1, "3 S at 2.19 Å", -1.3]]}, "structures_in_r²SCAN": {"about": "Of the main states. Atoms are given in Å from the guest, with z along the line, and at the core y normal to {111}. The crystal's nearest neighbours are 2.33 Å apart. A Löwdin charge depends on its basis, and suits only a comparison of the two places.", "clean_core": {"period_ang": 3.81, "in_7.62_ang_of_line": {"rings_of_3_4_5_or_7_atoms": {}, "atoms_without_their_four_usual_neighbours": {"Zn bonded to 3 S": 2}}, "shortest_and_longest_bonds_ang": {"Zn–S": [2.24, 2.41]}, "least_and_greatest_bond_angle_deg": [95, 126]}, "at_the_core": {"ang_from_the_core's_middle": 5.3, "side": "the extra half-plane's (compressed)", "clean_site's_Voronoi_volume_percent_over_the_crystal's": -1.2, "clean_site's_neighbours": {"S": 4}, "electron's_potential_energy_at_the_clean_site_over_the_far_atoms'_eV": -0.28, "nearest_atoms": "4 S at 2.25–2.29 Å", "ang_off_its_site": 0.01, "host_atoms_that_moved_over_0.3_bonds": 0, "Lowdin_charge_e": 0.6, "moment_added_to_the_cell_muB": 0.0, "charge_correction_eV": 0.1, "atoms": ["Al 0.00 0.00 0.00", "S -2.10 -0.80 0.07", "S -0.03 2.26 -0.08", "S 1.09 -0.78 -1.86", "S 1.10 -0.76 1.86", "Zn 3.27 0.12 1.69", "Zn -1.98 -3.19 0.26", "Zn 1.27 -3.14 -1.64", "Zn -3.29 -0.01 -1.88", "Zn -1.18 3.11 1.87", "Zn 2.18 3.16 -0.21", "Zn -0.03 0.03 3.84", "Zn -0.03 0.03 -3.85", "Zn -3.29 -0.01 2.01", "Zn 3.26 0.12 -2.10", "Zn -1.18 3.11 -2.02", "Zn 1.27 -3.13 2.14"]}, "in_the_perfect_crystal": {"nearest_atoms": "4 S at 2.28 Å", "ang_off_its_site": 0.0, "host_atoms_that_moved_over_0.3_bonds": 0, "Lowdin_charge_e": 0.6, "moment_added_to_the_cell_muB": 0.0, "charge_correction_eV": 0.1, "atoms": ["Al 0.00 0.00 0.00", "S 0.00 2.28 0.00", "S -2.15 -0.76 0.00", "S 1.07 -0.76 -1.86", "S 1.07 -0.76 1.86", "Zn 1.09 -3.16 1.90", "Zn 1.09 -3.16 -1.90", "Zn 3.34 0.02 -1.90", "Zn -1.12 3.12 -1.94", "Zn 3.34 0.02 1.90", "Zn -3.31 0.02 -1.94", "Zn -3.31 0.02 1.94", "Zn -1.12 3.12 1.94", "Zn -0.03 0.02 -3.84", "Zn -0.03 0.02 3.84", "Zn 2.25 3.12 0.00", "Zn -2.19 -3.16 0.00"]}}, "notes_on_the_results": {"doubts": ["The defect is hardly bound or is repelled, so the value is only that of the best place tried, 5 Å from the core's middle, and would tend to zero farther out."]}, "run_times": ["r²SCAN relaxation of the host alone in the dipole's cell, with a search for lower electronic states, in our DFT code (576 atoms): 43 s on one H100.", "a search of a defect's sites and shapes, with the learned potential PET-MAD, 2 runs (576 atoms): 224 to 313 s each on 16 vCPUs (AMD EPYC, AMD EPYC 9755).", "r²SCAN relaxation of the defect in the dipole's cell, with a search for lower electronic states, in our DFT code, 30 runs (576 atoms): 40 to 161 s each on one H100.", "relaxations with a learned potential, and not DFT, 9 runs (576 atoms): 2 to 17 s each on one shared H100.", "r²SCAN relaxation of the host after the guest has left, in the dipole's cell, with a search for lower electronic states, in our DFT code, 6 runs (576 atoms): 47 to 77 s each on one H100.", "HSE06 single point of the defect in the dipole's cell, with a search for lower electronic states, in our DFT code, 4 runs (576 atoms): 89 to 102 s each on one H100.", "HSE06 single point of the host alone in the dipole's cell, with a search for lower electronic states, in our DFT code (576 atoms): 93 s on one H100.", "r²SCAN relaxation of carriers that the clean core traps, in the dipole's cell, with a search for lower electronic states, in our DFT code, 6 runs (576 atoms): 62 to 359 s each on one H100.", "HSE06 single point of carriers that the clean core traps, in the dipole's cell, with a search for lower electronic states, in our DFT code, 3 runs (576 atoms): 88 to 90 s each on one H100.", "dielectric-dependent r²SCAN hybrid single point of the defect in the dipole's cell, with a search for lower electronic states, in our DFT code (576 atoms): 124 s on one H100.", "dielectric-dependent r²SCAN hybrid single point of the host alone in the dipole's cell, with a search for lower electronic states, in our DFT code (576 atoms): 127 s on one H100.", "r²SCAN relaxation of the host alone in the perfect supercell, with a search for lower electronic states, in our DFT code (576 atoms): 36 s on one H100.", "r²SCAN relaxation of the defect in the perfect supercell, with a search for lower electronic states, in our DFT code, 10 runs (576 atoms): 43 to 90 s each on one H100.", "HSE06 single point of the defect in the perfect supercell, with a search for lower electronic states, in our DFT code, 2 runs (576 atoms): 89 to 92 s each on one H100.", "HSE06 single point of the host alone in the perfect supercell, with a search for lower electronic states, in our DFT code (576 atoms): 92 s on one H100.", "dielectric-dependent r²SCAN hybrid single point of the defect in the perfect supercell, with a search for lower electronic states, in our DFT code (576 atoms): 134 s on one H100.", "dielectric-dependent r²SCAN hybrid single point of the host alone in the perfect supercell, with a search for lower electronic states, in our DFT code (576 atoms): 130 s on one H100."]}